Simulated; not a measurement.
{"formula": "Pt2NiSn", "space_group": "P4/mmm", "property": "Mössbauer parameters", "of": {"nucleus": "119Sn"}, "method": {"name": "r²SCAN", "program": "dft", "known_error": "In our tests its isomer shifts missed 27 measured ones by 0.12 mm/s on average, and its splittings were typically a quarter off, and too large for tin(II)."}, "notes": ["The parameters are for atoms at rest. Velocities are for the γ ray of 23.87 keV. The splitting has the sign of eQVzz, for the excited level's tabulated quadrupole moment Q of −132 mb (Stone, IAEA, INDC(NDS)-0833, 2021).", "The hyperfine field rests on the calculated magnetic order, leaves out its orbital and dipolar parts, and isn't given as a value. At Sb in Pd₂MnSb it was 15% too large (Phys. Rev. C 13, OSTI 7362589).", "The isomer shift is against CaSnO₃ or SnO₂, from the density at the nucleus by a straight line that is fitted to the measured shifts of 27 sites. How well it ranks similar crystals hasn't been tested.", "Spin–orbit coupling is left out, which can move the gradients at and beside Pt and Sn. In our tests it moved some heavy elements' by next to nothing, and Bi's in Bi₂Se₃ by over half.", "The gradients are those of the magnetic state, whose order, uneven filling of the orbitals or slight distortion can give a site a gradient or an asymmetry that the structure's symmetry forbids."], "caution": "The crystal's structure or ground state is in some doubt; see the notes after the results.", "values": {"sites": {"Sn": {"isomer_shift_mm_per_s": 1.36, "quadrupole_splitting_mm_per_s": 0.16, "Vzz_1e21_V_per_m2": -1.88, "asymmetry": 0, "Vzz_axis": "along c", "contact_hyperfine_field_T": null}}}, "structure": {"cell": {"a": 3.947, "c": 3.898}, "sites": [["Pt", "2e", 0, 0.5, 0.5], ["Ni", "1a", 0, 0, 0], ["Sn", "1c", 0.5, 0.5, 0]], "relaxed_in": "r²SCAN", "starting_structure": "a calculated one from the Open Quantum Materials Database"}, "ground_state": {"method": "r²SCAN", "program": "dft", "energy_above_hull_meV_per_atom": 20, "magnetic_order": "antiferromagnetic"}, "notes_on_the_results": {"notes": ["At Sn the calculation gives a contact hyperfine field of zero.", "By Löwdin's projections, Sn's valence shell holds 1.44 s and 2.74 p electrons, of which the p orbital along the axis of Vzz holds 0.91 electrons, and the two across it 0.92 each on average. These counts move charge from anions to cations, so they compare only between sites with like neighbours, and to about 0.03 electron. In our tests an imbalance of under 0.2 electron followed the gradient poorly. In a few test crystals an s electron was worth about +3.6 mm/s of shift, and a p electron −0.4.", "The remaining notes are on the crystal's structure and ground state.", "Only some starts reach its moments, and DFT often gives such a metal moments that the real one lacks, so this one's may not be real."]}, "run_times": {"this_property": ["r²SCAN single point with electric field gradients, 2 runs (8 atoms, spin-polarised): 32 s (1,536 k-points) and 56 s (15×15×15 k-mesh) on 16 vCPUs (AMD EPYC).", "r²SCAN single point (8 atoms, 12×12×12 k-mesh, spin-polarised): 57 s on 16 vCPUs (AMD EPYC).", "Together these used 39 vCPU-minutes."]}}